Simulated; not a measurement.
{"formula": "Cu3TaS4", "space_group": "P-43m", "property": "point defect", "of": {"defect": "Ta vacancy"}, "method": {"name": "r²SCAN supercell at one k-point, searched from several starting structures in PBEsol, corrected for its size, and set against HSE06's band edges", "program": "VASP 6.6.1, with our DFT code for the band edges and the permittivity, and pydefect 0.10.1 for the correction"}, "notes": ["The remaining notes are on the crystal's structure and ground state.", "r²SCAN puts Cu's and Ag's filled d levels too high, so such a compound's gap is typically 0.6 to 1.1 eV too narrow, and can close."], "caution": "Some of these results are doubtful; see the notes after them.", "values": {"host_band_gap_eV": 2.92, "stable_charges": null, "transition_levels": [{"charges": "+1/0", "above_valence_band_eV": null, "below_conduction_band_eV": null}, {"charges": "0/-1", "above_valence_band_eV": null, "below_conduction_band_eV": null}, {"charges": "-1/-2", "above_valence_band_eV": null, "below_conduction_band_eV": null}, {"charges": "-2/-3", "above_valence_band_eV": null, "below_conduction_band_eV": null}], "formation_energy_with_fermi_level_at_valence_band_top_eV": {"+1": null, "0": null, "-1": null, "-2": null, "-3": null, "-4": 11.36}, "formation_energy_with_fermi_level_in_mid_gap_eV": null, "growth_for_these_energies": {"favours_the_defect": "most", "chemical_potentials_from_elements_at_0_K_eV": {"Ta": -4.07}, "in_equilibrium_with": ["elemental S", "solid CuS from the Materials Project"]}, "opposite_growth": {"chemical_potentials_from_elements_at_0_K_eV": {"Ta": -1.9}, "in_equilibrium_with": ["elemental Cu", "solid Cu₂Ta₃S₆ from the Materials Project"], "adds_to_formation_energy_eV": 2.17}, "unpaired_electrons": {"+1": 0, "0": 1, "-1": null, "-2": null, "-3": null}}, "structure": {"cell": {"a": 5.493}, "sites": [["Cu", "3c", 0, 0.5, 0.5], ["Ta", "1b", 0.5, 0.5, 0.5], ["S", "4e", 0.2576, 0.2576, 0.2576]], "relaxed_in": "r²SCAN", "starting_structure": "a calculated one from the Materials Project"}, "ground_state": {"method": "r²SCAN", "program": "our DFT code", "energy_above_hull_meV_per_atom": 0, "magnetic_order": "none"}, "notes_on_the_results": {"notes": ["Charges from +1 to −5 were calculated, in a supercell of 48 atoms whose images lie 9.5 Å apart. There, at one mean-value k-point, away from Γ, VASP relaxed 42 defect structures with PBEsol, and then, with r²SCAN, the best at each charge that the defect held. A relaxation stops, often at its first step in the second functional, once it is predicted to gain under 4 meV more in the first or 8 meV in the second, and that gain is counted. One that runs out of steps may have up to 50 meV left. The size correction (after Kumagai and Oba) uses a static permittivity of 6.1.", "Aligned by the mean electrostatic potential, HSE06's valence-band top lies 0.64 eV below r²SCAN's, and its conduction-band bottom 0.18 eV above r²SCAN's, whose gap is 2.10 eV with the supercell's settings. These values leave out spin–orbit coupling, which narrows the ground state's gap by 0.05 eV. Unless it is said below, a deep level stays put while those edges move, so its depth changes by that edge's shift.", "At a charge of −3, one Cu atom nearby moves 1.5 Å towards the site, and then has 2 S at 2.18 Å and 3 Cu at 2.52 to 2.64 Å, while one other Cu atom moves 1.4 Å towards the site. At a charge of −2, with one unpaired electron and 86% of the atoms' spin on four S and three Cu, its 4 nearest S (at first 2.31 Å away) move by under 0.05 Å on average, and its 6 nearest Cu (at first 2.75 Å away) move about 0.2 Å inwards. At a charge of −1, with two unpaired electrons and 81% of the atoms' spin on three S and three Cu, its 4 nearest S (at first 2.31 Å away) move about 0.05 Å inwards, and its 6 nearest Cu (at first 2.75 Å away) move about 0.2 Å inwards. At a charge of 0, with one unpaired electron and 48% of the atoms' spin on one S and one Cu, its 4 nearest S (at first 2.31 Å away) move about 0.1 Å inwards, and its 6 nearest Cu (at first 2.75 Å away) move about 0.2 Å inwards. At a charge of +1, its 4 nearest S (at first 2.31 Å away) move about 0.15 Å inwards, and its 6 nearest Cu (at first 2.75 Å away) move about 0.2 Å inwards.", "At a charge of −3 or above, the vacancy's holes can bond the anions around it in many ways. So further starting structures brought those anions together, or moved one towards the empty site. The most promising new structures, if any, were also relaxed in r²SCAN, and count where it finds them clearly lower. A still lower one isn't ruled out. Not every starting structure settled in the search for a distortion that traps a hole at a charge of −3, so a lower state at a charge of −2 may have been missed.", "This method gives each carrier all of its band edge's move from r²SCAN to HSE06, or none of it, though a carrier may really take a part. Carriers that several atoms near the defect share are given none, which may leave the calculated state too low at a charge of +1, 0, −1 and −3. So the energy at a charge of +1, 0, −1 or −3 turns on that, and isn't settled. That leaves the list of stable charges, the formation energy in mid-gap and the levels (+1/0), (0/−1), (−1/−2) and (−2/−3) unsettled.", "With the Fermi level at the conduction-band bottom, Cu on Ta's site and a distant vacancy of Cu together seem to cost less, so there this vacancy may turn into such a pair.", "These numbers aren't settled, and are only for information. The charges that came out stable are +1, 0, −1, −2 and −3.", "With the Fermi level at the valence-band top, the formation energy is 15.40 eV at a charge of −5. By these runs that charge is never stable, and in a larger cell the defect may not keep it.", "With the Fermi level near enough to the conduction-band bottom its energy is below zero, so it would form until it had pushed the Fermi level back.", "The size correction reaches 5.2 eV, so the energy at a charge of −2, −3 and −4 is less sure. Each charge's spin was chosen at a k-point that splits degenerate levels, and in PBEsol unless another came close there, so a higher one may be the true one. Only the nearest neighbours are listed, so longer bonds may be left out. HSE06 often makes so wide a gap too narrow, by a few tenths of an eV or, in the widest, by over 2 eV, so levels may lie further from one edge or both than is given, and one just inside the true gap may be missed. The edges' error also passes into the formation energies of charged states, and of those with a shallow or localised carrier.", "Separate calculations, on this crystal or similar ones, suggest that, at a charge of −1, −2 or −3, the vacancy may have a lower structure than this search found, in which an atom of another element has left its own site for the empty one. So the values that this is estimated to change most aren't given, and others may be off by some tenths of an eV. The other values and notes are for the structures that were found, which may persist behind a barrier that wasn't calculated."], "on_the_method": {"known_error": "This sort of defect wasn't checked systematically, but donors' levels deeper than 0.1 eV were 0.4 eV from measured ones on average, and anion vacancies' 0.6 eV; formation energies were 0.5 eV off for Schottky and Frenkel pairs, nearly all in halides, and a like calculation of neutral oxygen vacancies was 0.8 eV off."}}, "run_times": {"this_property": ["Our DFT code, r²SCAN single point (8 atoms, 54 k-points): 5 s on 4 vCPUs (AMD EPYC 9R45).", "Our DFT code, HSE06 single point with band energies (8 atoms, 54 k-points, bands at 4 k-points): 18 s on 16 vCPUs (AMD EPYC).", "Our DFT code, r²SCAN single point with band energies (8 atoms, 108 k-points, bands at 4 k-points): 3 s on 4 vCPUs (AMD EPYC).", "Our DFT code, r²SCAN DFPT Γ-point phonons, permittivity and Born charges with their ground state (8 atoms, 5×5×5 k-mesh, further k-points of its own for the field's response): 19 s on 16 vCPUs (AMD EPYC).", "pydefect, finite-size charge corrections, 55 runs: 2 s each on 4 vCPUs, summing to 1.8 min.", "Its runs, timed or not, include those on the perfect crystal, and any on an element, but not those behind its hull of competing phases."]}}